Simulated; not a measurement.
{"formula": "Sr2Zn2O2SeS", "space_group": "P3m1", "property": "dielectric response", "method": {"name": "r²SCAN perturbation theory, at 0 K", "program": "dft", "known_error": "In our tests against measurements, in r²SCAN, electronic permittivities of main-group and closed-shell compounds were typically 4% too high (65 crystals), and static ones under 20 were 4% off (85, mostly measured at room temperature)."}, "notes": ["The indices and the reflectance, at normal incidence, hold well below the gap and above the vibrations, and the polarisability is by Clausius and Mossotti's relation. A single permittivity is a mean over directions, and the single index and the reflectance follow from the mean electronic permittivity. The principal indices are listed lowest first, and the birefringence is their spread.", "Tensors have x along a and y in the plane of a and b, and a Born tensor is that of the atom at its site's listed position, with a row for each direction of the field. An element's sites are numbered in the structure's order.", "The listed frequencies are harmonic, at Γ and transverse, with each degenerate set given once. Stability away from Γ wasn't calculated.", "The static permittivity is for a cell that keeps its shape, so it leaves out any part from a piezoelectric strain.", "The remaining notes are on the crystal's structure and ground state.", "The gap in r²SCAN is typically 20 to 30% too narrow, by our tests."], "structure": {"cell": {"a": 3.968, "c": 11.684}, "sites": [["Sr", "1a", 0, 0, 0], ["Sr", "1b", "1/3", "2/3", 0.4887], ["Zn", "1c", "2/3", "1/3", 0.2643], ["Zn", "1c", "2/3", "1/3", 0.7754], ["O", "1c", "2/3", "1/3", 0.4257], ["O", "1c", "2/3", "1/3", 0.9369], ["Se", "1a", 0, 0, 0.6931], ["S", "1b", "1/3", "2/3", 0.1945]], "relaxed_in": "r²SCAN", "starting_structure": "a calculated one from the Open Quantum Materials Database"}, "values": {"static_permittivity": 10.3, "electronic_permittivity": 4.6, "ionic_permittivity": 5.75, "refractive_index": 2.14, "principal_refractive_indices": [2.004, 2.21, 2.21], "birefringence": 0.206, "reflectance_below_the_gap": 0.132, "electronic_polarisability_Å3_per_formula_unit": 20.7, "static_permittivity_tensor": [[10.9, 0, 0], [0, 10.9, 0], [0, 0, 9.25]], "electronic_permittivity_tensor": [[4.88, 0, 0], [0, 4.88, 0], [0, 0, 4.02]], "born_charges_e": [{"site": "Sr1", "mean": 2.49, "tensor": [[2.46, 0, 0], [0, 2.46, 0], [0, 0, 2.56]]}, {"site": "Sr2", "mean": 2.48, "tensor": [[2.45, 0, 0], [0, 2.45, 0], [0, 0, 2.54]]}, {"site": "Zn1", "mean": 2.03, "tensor": [[2.18, 0, 0], [0, 2.18, 0], [0, 0, 1.74]]}, {"site": "Zn2", "mean": 1.98, "tensor": [[2.16, 0, 0], [0, 2.16, 0], [0, 0, 1.63]]}, {"site": "O1", "mean": -2.35, "tensor": [[-2.19, 0, 0], [0, -2.19, 0], [0, 0, -2.67]]}, {"site": "O2", "mean": -2.36, "tensor": [[-2.19, 0, 0], [0, -2.19, 0], [0, 0, -2.7]]}, {"site": "Se", "mean": -2.09, "tensor": [[-2.39, 0, 0], [0, -2.39, 0], [0, 0, -1.47]]}, {"site": "S", "mean": -2.19, "tensor": [[-2.47, 0, 0], [0, -2.47, 0], [0, 0, -1.63]]}], "infrared_active_frequencies_cm-1": [59, 77, 96, 104, 131, 153, 174, 203, 208, 249, 338, 340, 543, 610], "permittivity_that_each_adds": [0.02, 0.03, 0.02, 0.07, 0.49, 0.77, 1.1, 1.67, 0.0, 0.09, 0.92, 0.24, 0.32, 0.0], "other_optical_frequencies_cm-1": [], "highest_polar_longitudinal_frequency_cm-1": 611}, "ground_state": {"method": "r²SCAN", "program": "dft", "energy_above_hull_meV_per_atom": 3, "magnetic_order": "none"}, "notes_on_the_results": {"notes": ["Of the 5.75 that the ions add to the mean permittivity, 1.67 comes from the vibration at 203 cm⁻¹ (kinetic energy 76% S and 22% Zn), 1.10 from that at 174 cm⁻¹ (51% Zn and 48% Se) and 0.92 from that at 338 cm⁻¹ (88% O and 11% Sr). The lowest vibration that adds 0.1 or more is at 131 cm⁻¹ (58% Sr and 42% Se), and adds 0.49. The polar vibrations' mean frequency, weighted by what each adds and taken over inverse squares, is 190 cm⁻¹. That leaves out those under 104 cm⁻¹, which together add only 0.07.", "The lowest optical vibration's kinetic energy is 38% Zn, 34% Sr and 15% Se, and the highest one's 87% O and 12% Zn."]}, "run_times": {"this_property": ["r²SCAN DFPT Γ-point phonons, permittivity and Born charges with their ground state (8 atoms, 144 k-points, further k-points of its own for the field's response): 40 s on 16 vCPUs (AMD EPYC)."]}}